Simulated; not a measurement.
{"formula": "MgHg2S3", "space_group": "Imm2", "property": "point defect", "of": {"defect": "S on Hg's site"}, "method": {"name": "HSE06 supercell at one k-point, with the atoms held where r²SCAN+rVV10 left them after a search in PBEsol, and corrected for its size", "program": "VASP 6.6.1, with our DFT code for the band gap and the permittivities, and pydefect 0.10.1 for the correction"}, "notes": ["Charges from +4 to 0 were calculated, in a supercell of 48 atoms whose images lie 10.1 Å apart. There, at one mean-value k-point, away from Γ, VASP relaxed 17 defect structures with PBEsol, and then, with r²SCAN+rVV10, the best at each charge that the defect held. A relaxation stops, often at its first step in the second functional, once it is predicted to gain under 4 meV more in the first or 8 meV in the second, and that gain is counted. One that runs out of steps may have up to 50 meV left. The size correction (after Kumagai and Oba) uses a static permittivity of 13.0 to 15.6 by axis.", "Only the nearest neighbours are listed, so longer bonds may be left out.", "The remaining notes are on the crystal's structure and ground state.", "Without spin–orbit coupling, a narrow gap in r²SCAN+rVV10 of a compound of Sb, Te, Hg or Tl can be too wide as well as too narrow."], "caution": "Some of these results are doubtful; see the notes after them.", "values": {"host_band_gap_eV": 1.54, "stable_charges": [3, 2, 1, 0], "further_charges_may_be_stable": true, "transition_levels": [{"charges": "+3/+2", "above_valence_band_eV": 0.03, "below_conduction_band_eV": 1.51}, {"charges": "+2/+1", "above_valence_band_eV": 0.25, "below_conduction_band_eV": 1.29}, {"charges": "+1/0", "above_valence_band_eV": 0.78, "below_conduction_band_eV": 0.76}]}, "structure": {"cell": {"a": 4.125, "b": 12.313, "c": 5.781}, "sites": [["Mg", "2a", 0, 0, 0], ["Hg", "4d", 0, 0.3348, 0.0057], ["S", "2b", 0, 0.5, 0.2739], ["S", "4d", 0, 0.161, 0.2455]], "relaxed_in": "r²SCAN+rVV10", "starting_structure": "a calculated one from the Alexandria database"}, "ground_state": {"method": "r²SCAN+rVV10", "program": "our DFT code", "energy_above_hull_meV_per_atom": 54, "magnetic_order": "none"}, "notes_on_the_results": {"notes": ["VASP then ran HSE06 on five of the defect's structures and on the perfect cell, with the atoms held. Those are the states that were stable in r²SCAN or might become so, and the hybrid hasn't tested any other charge. The valence-band top is the perfect cell's highest level, moved by r²SCAN's step from its k-point to the true top, and the gap of 1.5 eV is HSE06's by our DFT code. These values leave out spin–orbit coupling, which narrows the ground state's gap by 0.02 eV.", "As the Fermi level rises through the gap, the defect's charge goes from +3 to +2, then +1, then 0. (+3/+2) lies 0.03 eV above the valence-band top and 1.51 eV below the conduction-band bottom. (+2/+1) lies 0.25 eV above the valence-band top and 1.29 eV below the conduction-band bottom. (+1/0) lies 0.78 eV above the valence-band top and 0.76 eV below the conduction-band bottom. No negative state was found to be stable in the gap.", "Counting from the valence-band top, the study from r²SCAN+rVV10's energies, in the same gap, has (+2/+1) at 0.31 eV; (+1/0) at 0.75 eV.", "At a charge of +3, with one unpaired electron and 59% of the atoms' spin on one S, it has 3 S at 2.02 to 2.15 Å, where Hg had 4 S at 2.55 Å (of which 1 S is now 2.96 Å away), and lies 0.3 Å off the site. At a charge of +2, it has 3 S at 2.00 to 2.71 Å, where Hg had 4 S at 2.55 Å (of which 1 S is now 2.83 Å away), and lies 0.3 Å off the site. At a charge of +1, with one unpaired electron and 43% of the atoms' spin on one S, it has 2 S at 2.02 to 2.06 Å, where Hg had 4 S at 2.55 Å (of which 2 S are now 2.98 to 3.03 Å away), and lies 0.6 Å off the site. At a charge of 0, it has 2 S at 2.09 to 2.14 Å, where Hg had 4 S at 2.55 Å (of which 2 S are now 2.95 to 3.28 Å away), and lies 0.9 Å off the site.", "No run was made at a negative charge, since the search stops where PBEsol shows no level of the defect's own for more electrons, so such a state isn't ruled out. That near the valence-band top, and at so high a charge, (+3/+2) and (+2/+1) may not lie in the gap at all, given the error of the correction for the cell's size.", "The charge +2 is stable by only 0.11 eV, which is within this method's error, so it may not be stable at all.", "Another form of this crystal is 1 meV per atom lower, so this one may be unstable to a distortion that this supercell can't hold."], "on_the_method": {"known_error": "This sort of defect wasn't checked systematically, but donors' levels deeper than 0.1 eV were 0.3 eV from measured ones on average, and anion vacancies' 0.5 eV."}}, "run_times": {"this_property": ["Our DFT code, r²SCAN single point, 2 runs (6 atoms): 4 s (64 k-points) and 12 s (243 k-points) on 4 vCPUs (Intel Xeon 6975P-C).", "Our DFT code, r²SCAN single point with band energies (6 atoms, 144 k-points, bands at 162 k-points): 7 s on 16 vCPUs (AMD EPYC).", "Our DFT code, r²SCAN single point with band energies (6 atoms, 144 k-points, bands at 4 k-points): 7 s on 4 vCPUs (Intel Xeon Platinum 8488C).", "Our DFT code, HSE06 single point (6 atoms, 135 k-points): 48 s on 16 vCPUs (AMD EPYC).", "Our DFT code, r²SCAN single point with band energies (6 atoms, 135 k-points, bands at 4 k-points): 10 s on 4 vCPUs (AMD EPYC).", "Our DFT code, r²SCAN DFPT Γ-point phonons, permittivity and Born charges with their ground state (6 atoms, 144 k-points, 972-point k-mesh for the density and further k-points of its own for the field's response): 58 s on 16 vCPUs (AMD EPYC).", "pydefect, finite-size charge corrections, 21 runs: 2 to 4 s each on 4 vCPUs (AMD EPYC), summing to 61 s.", "Its runs, timed or not, include those on the perfect crystal, and the semilocal search for the defect's structures."]}}